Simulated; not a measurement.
{"material": "amorphous SiO₂/largely crystalline HfO₂ with an oxide layer of 75% Sn and 25% Na", "family": "dipole layers between amorphous silica and largely crystalline hafnia", "design": {"dopant": "Na", "codopant": "Sn", "share": 75}, "added_cations_1e14_per_cm2": {"Na": 1.81, "Sn": 5.44}, "method": "Learned potentials made this structure. NEP89 quenched the two films, and PET-MAD relaxed them, and then, with every mass set to 25 u, melted the middle of the stack at 5000 K, held it at 3200 K for 4.5 ps, cooled it to 1400 K in 9 ps and then to 100 K, and relaxed it. r²SCAN at 500 eV (PAW, Γ point, dipole correction) then relaxed it for up to 12 steps, towards 0.12 eV/Å. Atoms tagged 0 stayed where the potentials put them, and those tagged 2 moved as one body. The undoped stacks' and crystalline oxides' values were calculated beforehand in the DFT code, with the same PAW files. A threshold shift is the vacuum step of a blank, which is the same stack with a layer of HfO₂, less this stack's.", "check_against_measurements": "This method missed its check: for six elements, differences between mean shifts were 0.32 V off, where 0.25 was allowed and predicting no change gives 0.44. That supports a large change's direction, and not its size. The other quantities are unchecked. No measured shift was compared for Na. No measured shift was compared for Sn.", "limits": "There is no silicon channel, gate metal or fixed charge, and the layer was put at the interface by hand. The potentials have no explicit long-range electrostatics. PET-MAD's energies favour large dipoles more than r²SCAN's do, so it probably exaggerates differences between layers. The slab's free faces can set its gap. The melt's height is fixed by an assumed volume for each oxide, which the added thickness mostly repeats.", "note": "This is one small glass. Its step scatters from glass to glass by 0.6 to 1.2 V, depending on the layer, so only the mean of many is a prediction. A state's shares are as the DFT code divides it among the atoms, and another division would give other shares.", "zero_of_the_shifts": "The blank only adds HfO₂ to HfO₂, which should shift nothing, yet its vacuum step lies 0.26 ± 0.05 V from that of the stack with no layer, for an unknown cause. So the zero of these shifts is unsure by about that much, and those from the blank were mostly more negative than the measured ones.", "threshold_shift_of_all_cells_V": {"mean": -0.454, "standard_error": 0.077, "cells": 123, "mean_from_the_stack_with_no_layer": -0.196}, "r2SCAN": {"vacuum_step_hafnia_less_silica_eV": -0.661, "slab_gap_eV": 2.323, "highest_filled_state_shares": {"O": 0.94, "Si": 0.0, "Hf": 0.06, "Na": 0.0, "Sn": 0.0}, "lowest_empty_state_shares": {"O": 0.56, "Si": 0.03, "Hf": 0.03, "Na": 0.03, "Sn": 0.34}, "threshold_shift_V": -0.708, "largest_force_left_eV_per_angstrom": 0.116, "dopants": {"Na": {"effective_coordination_number": 4.53, "oxygen_bond_angstrom": 2.46, "share_of_its_oxygens_on_Si": 0.62, "share_of_its_oxygens_on_Hf": 0.38}, "Sn": {"effective_coordination_number": 5.11, "oxygen_bond_angstrom": 2.043, "share_of_its_oxygens_on_Si": 0.37, "share_of_its_oxygens_on_Hf": 0.63}}, "Si_O_Si_bridges": 42, "oxygens_on_one_Si": 12, "O_O_bonds": 0}, "structure_from_the_learned_potentials": {"cell_angstrom": [10.5, 10.5, 29.0], "elements": "O O Si O O O O Si Si O O Si O O O Si O O Si Si Si O O Si O O O Si O O Si Si O O O O O Si Si O O O Si Si O O Si O O Si O O O O O O O O O Si O Si Si O O O O Si Si O O Si Hf O O O Hf Hf O O O Hf O Hf O Hf Hf O O Hf Hf O O O O Hf O O O O Hf Hf O Hf Hf O O O O O O O O O Hf Hf Hf Hf O O O O O Hf O O Hf O O O O Hf O O O Hf Hf O O O Hf O O O Na O O O O O O O Sn O O Na O Sn Sn Sn O Sn O O Sn", "tags": "100010111010110001101101111100110011101101010001000101011110010100001000112212121111212222222122211212122112112211121222122111111112122211221221111111111111111111111", "positions_angstrom": [[9.767, 3.199, 10.353], [0.514, 7.755, 8.131], [7.578, 5.099, 6.17], [5.448, 2.96, 7.524], [7.415, 7.725, 14.112], [6.96, 9.418, 5.953], [6.395, 5.254, 14.776], [9.043, 4.729, 10.606], [2.594, 0.571, 9.564], [1.35, 4.02, 5.585], [9.973, 9.721, 15.028], [0.034, 3.964, 6.57], [1.257, 1.479, 9.77], [9.382, 8.471, 11.93], [3.249, 5.728, 5.816], [6.077, 6.374, 8.424], [7.47, 6.648, 5.596], [9.646, 5.905, 9.622], [10.152, 1.611, 10.057], [3.808, 7.034, 6.58], [6.171, 3.306, 10.879], [7.467, 4.284, 10.572], [5.039, 7.69, 5.751], [2.251, 3.104, 15.395], [1.225, 4.667, 12.139], [7.819, 9.882, 10.447], [6.707, 1.789, 10.558], [4.806, 6.641, 11.248], [6.71, 7.757, 7.857], [0.316, 5.029, 7.761], [6.639, 0.32, 9.88], [10.027, 7.054, 12.355], [4.504, 6.445, 7.954], [2.979, 3.756, 7.657], [5.718, 3.399, 12.442], [3.008, 0.077, 11.086], [9.212, 5.638, 11.989], [4.164, 3.02, 8.481], [6.102, 6.759, 14.111], [1.72, 4.55, 16.018], [4.05, 3.232, 5.333], [1.832, 5.893, 9.669], [5.555, 2.891, 5.918], [8.774, 9.949, 11.733], [9.461, 0.794, 8.764], [3.743, 1.508, 8.889], [9.966, 0.881, 7.234], [5.296, 10.032, 10.216], [0.534, 10.145, 6.922], [2.902, 4.169, 6.066], [2.411, 9.718, 8.661], [5.87, 6.401, 10.033], [6.595, 4.036, 5.406], [5.706, 6.527, 12.572], [0.008, 2.388, 6.958], [4.897, 9.846, 12.861], [4.007, 8.056, 11.161], [3.558, 5.644, 11.444], [1.042, 7.158, 11.718], [0.559, 6.25, 8.772], [9.084, 4.483, 6.004], [4.32, 9.614, 11.397], [1.488, 8.949, 7.575], [4.872, 3.609, 9.879], [8.576, 0.774, 6.424], [6.12, 1.372, 5.742], [6.996, 5.216, 7.705], [7.029, 0.372, 6.679], [1.952, 5.839, 11.309], [2.605, 8.134, 6.69], [6.599, 0.377, 8.303], [6.583, 7.89, 6.232], [6.438, 9.947, 14.207], [3.203, 8.921, 20.037], [6.65, 5.492, 23.659], [1.731, 0.244, 21.853], [4.446, 3.833, 19.632], [2.842, 8.991, 22.135], [0.386, 8.972, 19.838], [9.508, 3.742, 21.654], [5.684, 9.145, 19.741], [1.878, 1.941, 18.461], [3.335, 7.112, 18.066], [7.097, 1.992, 18.068], [4.208, 1.994, 23.623], [1.936, 8.74, 18.53], [0.256, 0.24, 23.24], [4.261, 0.244, 21.659], [9.456, 1.993, 23.614], [2.845, 1.993, 22.144], [8.092, 5.491, 22.131], [9.455, 5.496, 23.61], [6.651, 8.987, 23.66], [3.115, 1.982, 20.052], [1.399, 1.992, 23.667], [5.506, 0.238, 23.244], [4.258, 3.741, 21.66], [8.767, 6.313, 16.332], [3.282, 3.577, 17.96], [6.977, 3.739, 21.852], [4.856, 7.243, 19.417], [5.505, 7.238, 23.237], [1.807, 1.794, 16.307], [5.506, 3.74, 23.245], [8.094, 1.99, 22.137], [8.816, 5.506, 19.891], [8.288, 9.028, 19.986], [1.728, 3.742, 21.854], [2.933, 5.319, 19.981], [6.599, 3.154, 16.3], [9.506, 7.24, 21.648], [6.978, 0.24, 21.85], [8.392, 0.491, 17.988], [9.461, 4.057, 14.659], [8.187, 4.54, 16.05], [0.253, 3.741, 23.243], [7.064, 9.196, 18.119], [2.842, 5.493, 22.137], [1.398, 5.494, 23.661], [9.51, 0.245, 21.652], [5.632, 2.206, 19.452], [4.256, 7.239, 21.653], [6.651, 1.988, 23.663], [4.547, 0.29, 19.498], [8.245, 2.096, 19.967], [4.953, 7.776, 14.794], [9.702, 0.136, 19.465], [5.839, 0.354, 17.836], [0.797, 3.937, 18.593], [7.988, 10.404, 13.059], [3.779, 3.055, 14.908], [0.253, 7.241, 23.235], [5.598, 5.375, 19.574], [1.725, 7.242, 21.843], [4.208, 8.989, 23.61], [8.092, 8.99, 22.129], [2.13, 5.368, 18.102], [9.028, 8.39, 17.726], [6.976, 7.241, 21.842], [1.4, 8.988, 23.66], [9.559, 7.374, 19.438], [9.457, 8.992, 23.605], [4.206, 5.494, 23.615], [6.053, 1.29, 14.488], [2.95, 1.383, 13.052], [10.186, 6.88, 13.986], [1.334, 2.946, 14.07], [0.651, 0.043, 17.836], [2.461, 9.953, 14.351], [0.303, 1.812, 19.712], [8.618, 3.5, 17.74], [9.825, 0.71, 11.408], [8.863, 8.148, 15.639], [2.412, 6.296, 14.119], [1.892, 8.507, 16.426], [9.659, 1.944, 13.579], [3.048, 0.158, 18.187], [1.142, 10.326, 15.868], [0.732, 5.018, 14.106], [2.948, 8.028, 14.755], [7.242, 9.399, 15.994], [9.58, 3.63, 19.553], [6.205, 7.446, 17.969], [0.772, 6.828, 18.516], [5.666, 3.219, 14.467]]}, "structure_after_r2SCAN": {"cell_angstrom": [10.5, 10.5, 29.0], "elements": "O O Si O O O O Si Si O O Si O O O Si O O Si Si Si O O Si O O O Si O O Si Si O O O O O Si Si O O O Si Si O O Si O O Si O O O O O O O O O Si O Si Si O O O O Si Si O O Si Hf O O O Hf Hf O O O Hf O Hf O Hf Hf O O Hf Hf O O O O Hf O O O O Hf Hf O Hf Hf O O O O O O O O O Hf Hf Hf Hf O O O O O Hf O O Hf O O O O Hf O O O Hf Hf O O O Hf O O O Na O O O O O O O Sn O O Na O Sn Sn Sn O Sn O O Sn", "tags": "100010111010110001101101111100110011101101010001000101011110010100001000112212121111212222222122211212122112112211121222122111111112122211221221111111111111111111111", "positions_angstrom": [[9.809, 3.181, 10.346], [0.514, 7.755, 8.131], [7.578, 5.099, 6.17], [5.448, 2.96, 7.524], [7.59, 7.59, 13.959], [6.96, 9.418, 5.953], [6.596, 5.126, 14.699], [9.082, 4.706, 10.618], [2.621, 0.552, 9.582], [1.35, 4.02, 5.585], [10.202, 9.667, 14.876], [0.034, 3.964, 6.57], [1.28, 1.449, 9.782], [9.484, 8.456, 11.884], [3.249, 5.728, 5.816], [6.077, 6.374, 8.424], [7.47, 6.648, 5.596], [9.669, 5.891, 9.631], [10.179, 1.596, 10.051], [3.808, 7.034, 6.58], [6.224, 3.243, 10.844], [7.515, 4.232, 10.565], [5.039, 7.69, 5.751], [2.468, 3.049, 15.281], [1.23, 4.641, 12.015], [7.861, 9.821, 10.421], [6.729, 1.715, 10.547], [4.836, 6.542, 11.223], [6.71, 7.757, 7.857], [0.316, 5.029, 7.761], [6.665, 0.248, 9.871], [10.114, 7.033, 12.308], [4.504, 6.445, 7.954], [2.979, 3.756, 7.657], [5.79, 3.304, 12.41], [3.08, 0.013, 11.074], [9.246, 5.639, 11.985], [4.164, 3.02, 8.481], [6.288, 6.629, 14.042], [1.921, 4.492, 15.901], [4.05, 3.232, 5.333], [1.88, 5.895, 9.59], [5.555, 2.891, 5.918], [8.822, 9.91, 11.704], [9.461, 0.794, 8.764], [3.743, 1.508, 8.889], [9.966, 0.881, 7.234], [5.332, 9.922, 10.152], [0.534, 10.145, 6.922], [2.902, 4.169, 6.066], [2.411, 9.718, 8.661], [5.924, 6.351, 10.025], [6.595, 4.036, 5.406], [5.713, 6.409, 12.556], [0.008, 2.388, 6.958], [5.003, 9.623, 12.77], [4.005, 7.937, 11.078], [3.6, 5.527, 11.357], [1.113, 7.13, 11.638], [0.559, 6.25, 8.772], [9.084, 4.483, 6.004], [4.356, 9.484, 11.326], [1.488, 8.949, 7.575], [4.92, 3.579, 9.867], [8.576, 0.774, 6.424], [6.12, 1.372, 5.742], [6.996, 5.216, 7.705], [7.029, 0.372, 6.679], [2.009, 5.804, 11.222], [2.605, 8.134, 6.69], [6.599, 0.377, 8.303], [6.583, 7.89, 6.232], [6.517, 9.789, 14.169], [3.557, 8.778, 19.844], [7.029, 5.348, 23.478], [2.11, 0.1, 21.672], [4.797, 3.698, 19.446], [3.221, 8.847, 21.954], [0.728, 8.838, 19.669], [9.887, 3.599, 21.474], [6.026, 8.994, 19.581], [2.219, 1.816, 18.301], [3.654, 7.0, 17.849], [7.453, 1.835, 17.914], [4.586, 1.85, 23.443], [2.258, 8.613, 18.365], [0.634, 0.097, 23.06], [4.64, 0.101, 21.478], [9.835, 1.85, 23.434], [3.224, 1.85, 21.963], [8.471, 5.348, 21.951], [9.834, 5.353, 23.43], [7.03, 8.843, 23.479], [3.476, 1.835, 19.867], [1.778, 1.848, 23.486], [5.885, 0.095, 23.063], [4.637, 3.597, 21.479], [8.975, 6.21, 16.155], [3.594, 3.446, 17.786], [7.356, 3.596, 21.672], [5.173, 7.095, 19.23], [5.884, 7.095, 23.057], [2.021, 1.712, 16.148], [5.885, 3.596, 23.064], [8.472, 1.847, 21.956], [9.156, 5.363, 19.719], [8.64, 8.885, 19.802], [2.107, 3.598, 21.673], [3.319, 5.22, 19.796], [6.954, 2.927, 16.094], [9.884, 7.097, 21.467], [7.357, 0.097, 21.669], [8.736, 0.345, 17.814], [9.719, 3.982, 14.523], [8.438, 4.436, 15.915], [0.632, 3.598, 23.062], [7.393, 9.044, 17.974], [3.221, 5.35, 21.957], [1.776, 5.351, 23.48], [9.888, 0.102, 21.472], [5.981, 2.077, 19.272], [4.635, 7.096, 21.473], [7.029, 1.844, 23.483], [4.887, 0.141, 19.316], [8.608, 1.948, 19.784], [5.184, 7.682, 14.78], [10.044, 0.001, 19.3], [6.178, 0.21, 17.682], [1.145, 3.818, 18.475], [8.03, 10.335, 13.031], [4.014, 3.083, 14.896], [0.632, 7.098, 23.054], [5.954, 5.23, 19.355], [2.104, 7.098, 21.662], [4.587, 8.846, 23.429], [8.471, 8.847, 21.949], [2.463, 5.255, 17.94], [9.369, 8.252, 17.534], [7.355, 7.097, 21.661], [1.778, 8.845, 23.479], [9.898, 7.232, 19.262], [9.836, 8.849, 23.424], [4.585, 5.351, 23.434], [5.914, 1.105, 14.375], [3.583, 1.204, 13.187], [10.37, 6.876, 13.929], [1.623, 2.919, 13.916], [0.977, -0.076, 17.696], [2.735, 9.844, 14.284], [0.65, 1.683, 19.543], [8.924, 3.394, 17.588], [9.847, 0.688, 11.389], [9.119, 8.042, 15.448], [2.602, 6.235, 13.934], [2.055, 8.346, 16.273], [10.057, 1.879, 13.478], [3.386, 0.018, 17.99], [1.37, 10.213, 15.734], [0.95, 4.956, 14.005], [3.183, 7.915, 14.666], [7.514, 9.278, 15.849], [9.922, 3.497, 19.386], [6.504, 7.316, 17.768], [1.103, 6.686, 18.368], [5.874, 3.087, 14.398]]}, "run_times": ["melt and quench of 2 cells with the learned potential PET-MAD, 64 runs (165 atoms): 2,116 to 9,102 s each on 4 vCPUs (AMD EPYC, Intel Xeon).", "r²SCAN relaxation, 128 runs (165 atoms): 138 to 1,027 s each on 16 vCPUs (AMD EPYC, Intel Xeon).", "HSE06 single point, 4 runs (165 atoms): 750 to 912 s each on 16 vCPUs (Intel Xeon)."]}